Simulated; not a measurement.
{"formula": "Sr2Rh2Al3", "space_group": "C2/m", "property": "plasma frequency and Fermi velocity", "method": {"name": "r²SCAN", "program": "The DFT code and BoltzTraP2 26.3.1", "known_error": "In our tests on 28 metals, its plasma frequencies missed the measured ones by 13% in the median and were mostly too high, most of all in the magnets Fe and FeSn, at 1.7 and 2.6 times the measured."}, "notes": ["BoltzTraP2 interpolated the bands from 1009 irreducible k-points. The sums over the Fermi surface are at 300 K, without spin–orbit coupling. The plasma frequency is Drude's, unscreened. All electrons are taken to have one mean free path λ, which isn't calculated. Correlations that make electrons heavier are left out."], "structure": {"cell": {"a": 11.454, "b": 4.04, "c": 7.605, "beta": 119.79}, "sites": [["Sr", "4i", 0.364, 0, 0.2353], ["Rh", "4i", 0.3741, 0, 0.7897], ["Al", "2a", 0, 0, 0], ["Al", "4i", 0.1598, 0, 0.4317]], "relaxed_in": "r²SCAN", "starting_structure": "a calculated one from the Alexandria database"}, "values": {"plasma_frequency_eV": 3.37, "rms_fermi_velocity_1e5_m_per_s": 4.89, "resistivity_times_mean_free_path_1e-16_ohm_m2": 22.4, "lowest_plasma_frequency_eV": 2.51, "highest_plasma_frequency_eV": 4.19, "resistivity_times_mean_free_path_along_best_axis_1e-16_ohm_m2": 16.3, "resistivity_times_mean_free_path_along_worst_axis_1e-16_ohm_m2": 35.6}, "ground_state": {"method": "r²SCAN", "program": "dft", "energy_above_hull_meV_per_atom": 74, "magnetic_order": "none"}, "notes_on_the_results": {"notes": ["The plasma frequency is 4.19 eV along b, 3.21 at 23° from [101] and 2.51 at 3° from [10−1], with a root mean square of 3.37. On their own k-mesh, these sums have 0.40 states per eV and atom at the Fermi level.", "The resistivity times λ is 16.3 × 10⁻¹⁶ Ω m² along b, 22.5 at 21° from [101] and 35.6 at 5° from [10−1], with a harmonic mean of 22.4."]}, "run_times": {"this_property": ["r²SCAN single point with band energies, 5 runs (7 atoms, 288 k-points): from 8 s (bands at 137 k-points) to 13 s (bands at 1,009 k-points) on 16 vCPUs (AMD EPYC), summing to 52 s.", "BoltzTraP2, band interpolation and Boltzmann transport, 3 runs (7 atoms, 4 bands): from 4 s (137 irreducible k-points) to 9 s (1,009 irreducible k-points) on 4 vCPUs (AMD EPYC), summing to 18 s.", "Together these used 15 vCPU-minutes."]}}